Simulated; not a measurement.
{"formula": "IrSb2", "space_group": "P2_1/c", "property": "point defect", "of": {"defect": "O on Sb's site", "site": ["Sb", "4e", 0.1555, 0.6372, 0.3225]}, "method": {"name": "r²SCAN supercell at one k-point, searched from several starting structures in PBEsol, corrected for its size, and set against HSE06's band edges", "program": "VASP 6.6.1, with our DFT code for the band edges and the permittivity, and pydefect 0.10.1 for the correction", "known_error": "Twenty donors' levels were 0.15 eV from measured ones on average, but the seven deeper than 0.1 eV were 0.4 off and the worst 1.4; formation energies were 0.5 eV off for Schottky and Frenkel pairs, nearly all in halides, and a like calculation of neutral oxygen vacancies was 0.8 eV off."}, "notes": ["Charges from +1 to −1 were calculated, in a supercell of 48 atoms whose images lie 9.8 Å apart. There, at one mean-value k-point, away from Γ, VASP relaxed twelve defect structures with PBEsol, and then, with r²SCAN, the best at each charge that the defect held. A relaxation stops, often at its first step in the second functional, once it is predicted to gain under 4 meV more in the first or 8 meV in the second, and that gain is counted. One that runs out of steps may have up to 50 meV left. The size correction (after Kumagai and Oba) uses a static permittivity of 29 to 31 by axis. Of two sites it is on the one that is lowest at a charge of +1, by 0.41 eV in PBEsol. Its other charges were started only there, and on another site its levels may differ.", "O₂ is taken as no richer than at 1000 K and 1 bar, and all else is at 0 K.", "Only the nearest neighbours are listed, so longer bonds may be left out."], "caution": "The crystal's structure or ground state is in some doubt; see the notes after the results.", "structure": {"cell": {"a": 6.647, "b": 6.594, "c": 6.746, "beta": 114.76}, "sites": [["Ir", "4e", 0.2287, 0.0007, 0.21], ["Sb", "4e", 0.1555, 0.6372, 0.3225], ["Sb", "4e", 0.3505, 0.1338, 0.6223]], "relaxed_in": "r²SCAN", "starting_structure": "a calculated one from the Materials Project"}, "values": {"host_band_gap_eV": 0.76, "stable_charges": [1, -1], "transition_levels": [{"charges": "+1/-1", "above_valence_band_eV": 0.3, "below_conduction_band_eV": 0.46}], "formation_energy_with_fermi_level_at_valence_band_top_eV": {"+1": 2.59, "0": 3.06, "-1": 3.2}, "formation_energy_with_fermi_level_in_mid_gap_eV": 2.82, "growth_for_these_energies": {"favours_the_defect": "most", "chemical_potentials_from_elements_at_0_K_eV": {"O": -1.92, "Sb": -0.65}, "in_equilibrium_with": ["elemental Ir", "solid SbO₂ from the Materials Project"]}, "capture_of_a_carrier": {"charge_before": 0, "captures": "hole", "zero_phonon_line_eV": 0.47, "relaxation_energy_eV": 0.09, "mean_phonon_energy_meV": null, "huang_rhys_factor": null, "classical_barrier_to_nonradiative_capture_eV": null, "emission_peak_if_radiative_eV": 0.38, "emission_width_at_300_K_eV": 0.16}}, "ground_state": {"method": "r²SCAN", "program": "our DFT code", "energy_above_hull_meV_per_atom": 0, "magnetic_order": "none"}, "notes_on_the_results": {"notes": ["Aligned by the mean electrostatic potential, HSE06's valence-band top lies 0.16 eV below r²SCAN's, and its conduction-band bottom 0.04 eV above r²SCAN's, whose gap is 0.55 eV with the supercell's settings. These values leave out spin–orbit coupling, which widens the ground state's gap by 0.04 eV. Unless it is said below, a deep level stays put while those edges move, so its depth changes by that edge's shift.", "The level (+1/−1) takes more than one electron at once (negative U), and there the charge 0 lies 0.16 eV higher.", "At a charge of +1, it has 2 Ir at 2.12 Å and 1 Sb at 2.80 Å, where Sb had 3 Ir at 2.62 Å and 1 Sb at 2.86 Å (of which 1 Ir is now 3.24 Å away), and lies 0.5 Å off the site. At a charge of −1, it has 1 Sb at 2.04 Å and 1 Ir at 2.28 Å, where Sb had 3 Ir at 2.62 Å and 1 Sb at 2.86 Å (of which 2 Ir are now 3.32 to 3.37 Å away), and lies 0.7 Å off the site.", "At a charge of 0 the defect can capture a hole from the valence-band top, which frees 0.47 eV. The atoms then move, by 1.7 amu^½ Å in mass-weighted distance, and give 0.09 eV to phonons, so the emission peaks at 0.38 eV. Of that relaxation, 0.02 eV is the correction for the cell's size, mostly for the ions' polarisation beyond it. The motion and its forces are only those within the cell. They relax too little within the cell for the phonons' energy to be told from noise, but by a classical estimate the band is 0.16 eV wide at half its height at 300 K. As it came, that energy is 23 meV, for a Huang–Rhys factor of 3.7, which is only for information. The two states' parabolas cross 0.42 eV up, which is the classical barrier to capture without light. Any error in HSE06's gap passes into these energies. This capture is at the level (+1/0), 0.47 eV above the valence-band top and 0.29 eV below the conduction-band bottom. That isn't among the levels above, since the state at a charge of 0 misses being stable by 0.16 eV where it comes nearest. In that state, with one unpaired electron and 52% of the atoms' spin on four Ir and one Sb, it has 2 Ir at 2.11 Å and 1 Sb at 2.77 Å, where Sb had 3 Ir at 2.62 Å and 1 Sb at 2.86 Å (of which 1 Ir is now 3.21 Å away), and lies 0.5 Å off the site. With so little relaxation the barrier can't be told from noise either. In our tests in GaN, this method's emission peaks were 0.15 to 0.9 eV too low.", "The remaining notes are on the crystal's structure and ground state.", "An estimate puts this formula's other structure higher. It rests on a stored DFT result in ABINIT's r²SCAN, shifted by a fit to the scale of our DFT code's r²SCAN. Only the shift depends on a structure that a learned potential relaxed.", "Without spin–orbit coupling, a narrow gap in r²SCAN of a compound of Sb, Te, Hg or Tl can be too wide as well as too narrow."]}, "run_times": {"this_property": ["Our DFT code, r²SCAN single point (12 atoms, 32 k-points): 9 s on 4 vCPUs (AMD EPYC).", "Our DFT code, HSE06 single point with band energies (12 atoms, 64 k-points, bands at 8 k-points): 5.0 min on 16 vCPUs (AMD EPYC).", "Our DFT code, r²SCAN single point with band energies (12 atoms, 72 k-points, bands at 4 k-points): 14 s on 4 vCPUs (AMD EPYC).", "Our DFT code, r²SCAN DFPT Γ-point phonons, permittivity and Born charges with their ground state (12 atoms, 96 k-points, 288-point k-mesh for the density and further k-points of its own for the field's response): 4.4 min on 16 vCPUs (AMD EPYC).", "pydefect, finite-size charge corrections, 13 runs: 2 to 3 s each on 4 vCPUs, summing to 33 s.", "Its runs, timed or not, include those on the perfect crystal, and any on an element, but not those behind its hull of competing phases."]}}